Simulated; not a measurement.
{"formula": "MnCoSi", "space_group": "Pnma", "property": "dilute substitutional solute", "of": {"solute": "Se"}, "method": {"name": "r²SCAN supercell, relaxed in a fixed cell and corrected for its strain", "program": "dft", "known_error": "In pure non-magnetic metals, plain r²SCAN missed 22 measured heats of solution by 0.13 eV on average and up to 0.5, 32 changes of volume by 0.6 Å³ and up to 3.8, with transition metals' the worst, and 18 bindings with a vacancy by 0.07 eV and up to 0.2, and all three heats at saturation were 0.3 to 0.7 eV too high; no compound was checked; no magnet was checked in this functional."}, "notes": ["One atom of Se took the place of one of Si or Mn or Co in a ferromagnetic supercell of 72 atoms that repeats every 9.6 Å, and the atoms were relaxed in the fixed cell. Each of three unlike sites was calculated.", "The remaining notes are on the crystal's structure and ground state.", "r²SCAN can give a metal moments that are too large, or that the real one lacks, and can choose the wrong order.", "r²SCAN's large moments on Mn made several metals' volumes over 5% too large in our tests."], "structure": {"cell": {"a": 5.764, "b": 3.705, "c": 6.743}, "sites": [["Mn", "4c", 0.0165, 0.25, 0.1872], ["Co", "4c", 0.1615, 0.25, 0.5581], ["Si", "4c", 0.2757, 0.25, 0.8784]], "relaxed_in": "r²SCAN", "starting_structure": "a measured one from the Crystallography Open Database"}, "values": {"replaces": "Si", "heat_of_solution_from_its_element_eV": 0.83, "chemical_potential_of_the_replaced_atom_for_that_heat_from_its_element_eV": -0.52, "heat_of_solution_at_saturation_eV": 2.42, "change_of_volume_Å3_per_solute_atom": 4.2}, "ground_state": {"method": "r²SCAN", "program": "dft", "energy_above_hull_meV_per_atom": 0, "magnetic_order": "ferromagnetic"}, "notes_on_the_results": {"notes": ["Its heat of solution on Si is 0.83 eV, counted from trigonal Se (space group P3_121). That is for the growth of the host that favours the solute most, with a chemical potential, counted from the element at 0 K, of −0.52 eV for Si, in equilibrium with solid Mn₅Si₃ from the Materials Project and solid Co₂MnSi from the Materials Project. The heat would be 2.80 eV on Mn and 3.34 eV on Co, in the growth that favours each. So those differences needn't be site preferences. The Se prefers the site of Si to that of Mn by 2.11 eV where the host is grown poorest in Si, the site of Si to that of Mn by 1.83 eV where it is poorest in Mn, and the site of Si to that of Mn by 1.74 eV where it is poorest in Co. At saturation the heat on Si is 2.42 eV, with chemical potentials, counted from the elements at 0 K, of −1.45 eV for Se and −0.38 eV for Si, in equilibrium with solid Co₂MnSi from the Materials Project and solid MnSe from the Materials Project. The higher the heat at saturation, the less dissolves.", "With the Se on Si, relaxing moves the nearest atoms: 4 Co by 0.02 Å outwards on average; 5 Mn by 0.07 Å outwards on average. The Se ends 0.04 Å off the site, and as nearest neighbours has 4 Co at 2.27 to 2.32 Å and 5 Mn at 2.57 to 2.65 Å. By the cell's stress and the host's bulk modulus, each atom of Se would swell the crystal by 4.2 Å³, or 35% of a mean atom's volume. The Se has next to no moment. It leaves the crystal's net moment as it is.", "On Mn the Se would change the volume by +9.8 Å³, ends 0.68 Å off the site, and has 3 Si at 2.36 to 2.72 Å, 3 Co at 2.38 to 2.50 Å and 2 Mn at 2.69 Å. On Co it would change the volume by +11.6 Å³, and has 4 Si at 2.35 to 2.68 Å and 6 Mn at 2.52 to 3.07 Å.", "No site between the atoms was calculated. Each cell was relaxed again after the Se had been pushed 0.3 Å off its place, so that no symmetry could hold it. That gained no more than 0.02 eV. A lower form may still have been missed. Zero-point motion and the entropy of vibrations are left out."]}, "run_times": {"this_property": ["Choice of a supercell: 2 s on 16 vCPUs (Intel Xeon).", "r²SCAN single point (12 atoms, 1,080 k-points, spin-polarised): 2.1 min on 16 vCPUs (AMD EPYC).", "r²SCAN single point, 5 runs (spin-polarised): from 1.7 min (12 atoms, 1,080 k-points) to 16 min (72 atoms, 180 k-points) on 16 vCPUs (AMD EPYC), summing to 49 min.", "r²SCAN relaxation in a fixed cell, 9 runs (72 atoms, 18 k-points, spin-polarised): from 2.1 min (5 steps) to 4.0 min (7 steps) on 16 vCPUs (AMD EPYC), summing to 27 min.", "Together these used 21 vCPU-hours.", "Its runs, timed or not, include those on the perfect crystal, but not any shared ones behind its elements' energies and its competing phases."]}}